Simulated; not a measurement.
{"formula": "Ce2Hf2O5Se2", "space_group": "I4/mmm", "property": "relaxed structure and formation energy", "method": {"name": "r²SCAN", "program": "dft", "known_error": "On oxides and halides in our tests, it missed measured formation enthalpies by 0.07 eV per atom and volumes by 1% on average. Its competing phases and elements may have used any of our builds. Put on one zero, their energies agreed within 0.13 meV per atom in nine of ten, but about one magnetic run in fifty ended in another state."}, "notes": ["A learned potential took the relaxation's first steps, and DFT finished it. No distortion of lower symmetry was looked for, except any that an order of spins or orbitals brings, so the crystal may be unstable against one.", "The values with spin–orbit coupling rest on a further run, with no atom moved and the spins started along c. All the others leave it out.", "The hull is built from a list of measured and predicted phases of these elements, in the same method. Most of those were relaxed by a learned potential and then loosely by DFT, which in a few left the potential's cell as it was.", "In our tests the cohesive energies of 22 transition metals missed by 0.4 eV per atom on average, and a compound carries its elements' errors in proportion.", "A label such as O1 counts that element's sites, in the structure's order.", "Our list of phases has no other structure of this formula, so none was compared.", "r²SCAN leaves the 4f electron of trivalent Ce at the Fermi level, which can make an insulator a metal. A partly filled 4f shell has several states in r²SCAN, and a calculation can end in one that is up to 0.1 eV per atom above the lowest.", "Beside the open 4f shell of trivalent Ce, Eu or Yb, the gap in r²SCAN usually opens at the 4f levels, and was 4 to 8 times too narrow in our tests on five oxides.", "r²SCAN can choose the wrong magnetic order, or give one to a crystal that really has none.", "The moment on Ce is the spin alone, without the orbital moment, which opposes the spin and is usually larger."], "caution": "Some of these results are doubtful; see the notes after them.", "values": {"formation_energy_eV_per_atom": -3.321, "energy_above_hull_meV_per_atom": 21, "cohesive_energy_eV_per_atom": 6.95, "band_gap_eV": 0.53, "gap_is_direct": true, "least_direct_gap_eV": 0.53, "density_g_per_cm3": 7.22, "volume_Å3_per_atom": 18.29, "magnetic_order": "ferromagnetic", "kind_of_order_is_decided_in_this_method": false, "net_moment_μB_per_formula_unit": 2.0, "formation_energy_with_spin_orbit_eV_per_atom": -3.316, "band_gap_with_spin_orbit_eV": 0.49, "dimensions_of_bonding": 3, "is_polar": false, "nearest_neighbours_Å": {"Hf–O": 1.93, "Ce–O": 2.58, "Ce–Se": 3.02}, "neighbours": {"Ce": "4 O at 2.58 Å and 5 Se (4 at 3.02 and 1 at 3.25 Å)", "Hf": "5 O (1 at 1.93 and 4 at 2.08 Å) and 1 Se at 3.12 Å [HfO₅Se octahedron, uneven bonds, angles 76 to 104°]", "O1": "2 Hf at 1.93 Å (180° apart)", "O2": "2 Hf at 2.08 Å (151° apart) and 2 Ce at 2.58 Å", "Se": "5 Ce (4 at 3.02 and 1 at 3.25 Å) and 1 Hf at 3.12 Å"}, "shortest_distances_of_other_pairs_Å": {"Ce–Hf": 3.56, "Hf–Hf": 3.87}, "lowest_mixture_of_other_formulas": [{"formula": "HfO2", "space_group": "P2_1/c", "share_of_atoms": 0.545, "formation_energy_eV_per_atom": -3.802, "structure_is_from": "the Materials Project"}, {"formula": "Ce2OSe2", "space_group": "Pnma", "share_of_atoms": 0.455, "formation_energy_eV_per_atom": -2.791, "structure_is_by_analogy": true}], "energy_above_that_mixture_meV_per_atom": 21}, "structure": {"cell": {"a": 4.033, "c": 24.736}, "sites": [["Ce", "4e", 0, 0, 0.3354], ["Hf", "4e", 0, 0, 0.0782], ["O", "2a", 0, 0, 0], ["O", "8g", 0, 0.5, 0.0992], ["Se", "4e", 0, 0, 0.2042]], "relaxed_in": "r²SCAN", "before_relaxation": {"source": "a calculated one from the Alexandria database", "space_group": "I4/mmm", "cell": {"a": 4.028, "c": 24.785}, "sites": [["Ce", "4e", 0, 0, 0.3344], ["Hf", "4e", 0, 0, 0.0784], ["O", "2a", 0, 0, 0], ["O", "8g", 0, 0.5, 0.0998], ["Se", "4e", 0, 0, 0.205]]}}, "notes_on_the_results": {"notes": ["Through its 4 O and 5 Se, Ce shares faces with 4 Ce and 4 Hf, edges with 4 Ce, and corners with 4 Ce and 1 Hf. Through its 5 O and 1 Se, Hf shares faces with 4 Ce, and corners with 1 Ce and 5 Hf (Hf–O–Hf 151 to 180°).", "The formation energy is relative to fcc Ce, hcp Hf, O₂ molecules and trigonal Se.", "The magnetic order is undecided, since the lowest states are too close to rank with confidence.", "The gap depends on the order: in r²SCAN and on the same k-points, another state, with opposed spins and no net moment, has a gap that is 0.21 eV wider.", "The band gap is direct, at the zone-boundary point k = (0, 0, 1). Both edges of the gap belong to the majority spin. Here k is in the reciprocal axes of the conventional cell."]}, "run_times": {"relaxation_and_ground_state": ["The learned potential PET-MAD, first guess at the structure, which DFT may not use (11 atoms): 11 s on 4 vCPUs (AMD EPYC).", "r²SCAN single point, 22 runs: from 40 s (11 atoms, 49 k-points, spin-polarised) to 12 min (11 atoms, 128 k-points, spin-polarised, light settings) on 4 vCPUs, summing to 57 min.", "r²SCAN single point, 9 runs (spin-polarised): from 44 s (22 atoms, 64 k-points, light settings) to 5.9 min (22 atoms, 100 k-points) on 16 vCPUs, summing to 18 min.", "r²SCAN relaxation, 4 runs (spin-polarised): from 2.1 min (22 atoms, 48 k-points, 2 steps) to 5.1 min (22 atoms, 100 k-points, 5 steps) on 16 vCPUs (Intel Xeon), summing to 12 min.", "r²SCAN single point, 2 runs (22 atoms, 60 k-points, spin-polarised, light settings): 26 to 37 s each on 16 vCPUs (Intel Xeon).", "r²SCAN single point with band energies, 2 runs (11 atoms, 200 k-points, spin-polarised): 58 s (bands at 13 k-points) and 59 s (bands at 135 k-points) on 16 vCPUs (Intel Xeon).", "r²SCAN single point with band energies (11 atoms, 72 k-points, bands at 14 k-points, spin-polarised): 82 s on 4 vCPUs (Intel Xeon).", "r²SCAN+SOC single point with band energies (11 atoms, 72 k-points, bands at 14 k-points): 6.4 min on 16 vCPUs (Intel Xeon).", "Together these used 14 vCPU-hours."]}}